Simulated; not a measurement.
{"material": "amorphous Al₂Hf₂O₇ on InGaAs₂", "family": "amorphous oxides melted in DFT on cubic channels", "design": {"channel": "InGaAs2", "host": "Al", "guest": "Hf", "share": 0.5, "nitrogen": 0}, "what": "one periodic stack of amorphous Al₂Hf₂O₇ and InGaAs₂(001), with two interfaces", "formula": "Al28Ga24Hf28In24As40O110", "method": "A stack is periodic, with two abrupt interfaces on InGaAs₂(001), and has no native oxide, interlayer, hydrogen or fixed charge. Both of the channel's faces end in Ga and In. The insulator has just enough extra anions to take the electrons of the faces' cut bonds. The channel is an unstrained, ordered cell of eight atoms, and not a random alloy. The insulator was first melted and quenched between the faces by the learned potential PET-MAD. It was melted again by Langevin dynamics in r²SCAN (420 eV, Γ point, steps of 3 fs, every mass set to 25 u), for 3.6 ps at 4500 K, and cooled over 8.1 ps. The channel was held as the potential had left it, and its outer three planes were freed below 1100 K. Then r²SCAN relaxed it for up to about eight steps at one k-point, with the channel's inner planes held, and lined up the two sides by the potentials at their atoms. The insulator's edges are medians over 6 cells of the glass alone, which PET-MAD quenched and r²SCAN relaxed. They are from PBE0 with 1/ε∞ of exact exchange, in one snapshot of PET-MAD's zero-point and 300 K vibrations. The channel's edges are HSE06's at r²SCAN's lattice, with the valence edge raised as spin–orbit coupling raises r²SCAN's. The code is our DFT code, but for the channel's lattice and spin–orbit shift and the glass's ε∞, which are VASP's.", "check_against_measurements": {"summary": "This method failed its check, on eight pairs whose measured values were already known, all by internal photoemission in one group. The insulator's conduction edge over the channel's valence edge was 0.46 eV off about its mean miss (root mean square), where 0.35 was asked. The same stacks gave about 0.6 without the DFT melt, and one value for every pair would give 0.22. The edge lay 0.4 eV too low on silicon, on average, with ZrO₂'s 0.9 eV too low, and 0.4 eV too high on Ge and GaAs. Barriers for holes weren't scored. The channel's gap, which the barrier for electrons subtracts, is unchecked, as are the density, the permittivity and the bonds.", "properties": {}}, "caveats": ["The channel's faces keep much of the shape that the potential gave them. In trials, about three quarters of silicon's bonds to the insulator outlasted the DFT melt, and a third of Ge's and GaAs's. A silica-rich glass may melt only in part, as half or more of a silica layer's bonds outlasted it too.", "A stack has a gap if r²SCAN gives it over 0.3 eV at its one k-point. The others are averaged in, and the mean is unsound if they are the majority.", "By our own rule, a cell is partly crystallised if its cations' strongest Bragg peak is over half a perfect crystal's. Glassy ones have 0.15 to 0.4 of it, and some lie between.", "The hybrid's gaps of these glasses can miss those of real films by about 2 eV either way. Silica's is 9.9 eV against a measured 8.9 (Afanas'ev and Stesmans, 2000)."], "against_photoemission": "This very pair wasn't compared. In the check's Al₂O₃ on InGaAs₂, without the DFT melt, the insulator's conduction edge over the channel's valence edge is 0.27 eV below one group's measured value, and the barrier for holes is 1.33 eV above what follows from that group's gap of the insulator. In the check's HfO₂ on InGaAs₂, without the DFT melt, the insulator's conduction edge over the channel's valence edge is within 0.1 eV of one group's measured value, and the barrier for holes is 0.55 eV above what follows from that group's gap of the insulator. This design may miss by another amount.", "this_stack": {"electron_barrier_ev": 3.039, "hole_barrier_ev": 3.083, "r2scan_gap_at_one_k_point_ev": 1.116}, "mean_of_all_stacks": {"electron_barrier_ev": 3.178, "hole_barrier_ev": 2.944, "percent_with_a_gap": 75.0}, "partly_crystallised": false, "strongest_bragg_peak_of_the_cations": 0.162, "mean_atom_of_the_channel_faces": {"bonds_to_insulator_anions": 2.188, "bonds_to_insulator_cations": 0.125, "bonds_along_the_face": 0.0, "share_with_under_four_bonds": 0.0}, "largest_force_left_ev_angstrom": 0.044, "without_the_dft_melt": {"electron_barrier_ev": 2.921, "hole_barrier_ev": 3.201}, "share_of_face_bonds_that_outlasted_the_dft_melt": 0.33, "share_of_insulator_bonds_that_outlasted_it": 0.12, "oxygen_oxygen_bonds": 0, "structure_from_learned_potential": {"lattice_angstrom": [[11.782, 0.0, 0.0], [0.0, 11.782, 0.0], [0.0, 0.0, 32.571]], "sites_fractional": [["Ga", 0.98, 0.9816, 0.4468], ["In", 0.275, 0.2689, 0.4504], ["Ga", 0.021, 0.5426, 0.4529], ["In", 0.2727, 0.7677, 0.45], ["Ga", 0.5042, 0.982, 0.4549], ["In", 0.6921, 0.206, 0.4633], ["Ga", 0.4975, 0.5043, 0.447], ["In", 0.7597, 0.7672, 0.4462], ["As", 0.1128, 0.3801, 0.4123], ["As", 0.3926, 0.1208, 0.409], ["As", 0.122, 0.8794, 0.4061], ["As", 0.3912, 0.6344, 0.4043], ["As", 0.6233, 0.3688, 0.41], ["As", 0.8707, 0.1309, 0.4115], ["As", 0.6154, 0.8788, 0.4035], ["As", 0.8881, 0.6304, 0.4045], ["Ga", 0.9967, 0.2516, 0.365], ["In", 0.2545, 0.007, 0.3616], ["Ga", 0.0048, 0.7532, 0.3611], ["In", 0.2487, 0.4984, 0.3632], ["Ga", 0.5024, 0.2509, 0.3627], ["In", 0.7537, 0.0059, 0.3611], ["Ga", 0.5045, 0.7542, 0.3594], ["In", 0.753, 0.4986, 0.3625], ["As", 0.1151, 0.125, 0.3165], ["As", 0.385, 0.375, 0.3165], ["As", 0.1151, 0.625, 0.3165], ["As", 0.385, 0.875, 0.3165], ["As", 0.6151, 0.125, 0.3165], ["As", 0.885, 0.375, 0.3165], ["As", 0.6151, 0.625, 0.3165], ["As", 0.885, 0.875, 0.3165], ["Ga", 0.0, 0.0, 0.2713], ["In", 0.25, 0.25, 0.2713], ["Ga", 0.0, 0.5, 0.2713], ["In", 0.25, 0.75, 0.2713], ["Ga", 0.5, 0.0, 0.2713], ["In", 0.75, 0.25, 0.2713], ["Ga", 0.5, 0.5, 0.2713], ["In", 0.75, 0.75, 0.2713], ["As", 0.1151, 0.375, 0.2261], ["As", 0.385, 0.125, 0.2261], ["As", 0.1151, 0.875, 0.2261], ["As", 0.385, 0.625, 0.2261], ["As", 0.6151, 0.375, 0.2261], ["As", 0.885, 0.125, 0.2261], ["As", 0.6151, 0.875, 0.2261], ["As", 0.885, 0.625, 0.2261], ["Ga", 0.0, 0.25, 0.1809], ["In", 0.25, 0.0, 0.1809], ["Ga", 0.0, 0.75, 0.1809], ["In", 0.25, 0.5, 0.1809], ["Ga", 0.5, 0.25, 0.1809], ["In", 0.75, 0.0, 0.1809], ["Ga", 0.5, 0.75, 0.1809], ["In", 0.75, 0.5, 0.1809], ["As", 0.1151, 0.125, 0.1356], ["As", 0.385, 0.375, 0.1356], ["As", 0.1151, 0.625, 0.1356], ["As", 0.385, 0.875, 0.1356], ["As", 0.6151, 0.125, 0.1356], ["As", 0.885, 0.375, 0.1356], ["As", 0.6151, 0.625, 0.1356], ["As", 0.885, 0.875, 0.1356], ["Ga", 0.0088, 0.9993, 0.0876], ["In", 0.2471, 0.2501, 0.089], ["Ga", 0.9997, 0.5043, 0.0913], ["In", 0.2486, 0.7479, 0.087], ["Ga", 0.5001, 0.0006, 0.0936], ["In", 0.7519, 0.2504, 0.0894], ["Ga", 0.5015, 0.5006, 0.0904], ["In", 0.755, 0.7439, 0.0917], ["As", 0.1176, 0.39, 0.0462], ["As", 0.3887, 0.1159, 0.0466], ["As", 0.1219, 0.8725, 0.0365], ["As", 0.3924, 0.6218, 0.0419], ["As", 0.6237, 0.3875, 0.0437], ["As", 0.8964, 0.1359, 0.0439], ["As", 0.6154, 0.8746, 0.052], ["As", 0.8868, 0.6251, 0.0447], ["Ga", 0.9837, 0.2909, 1.0], ["In", 0.2917, 0.9724, 0.9948], ["Ga", 0.9817, 0.7552, 0.9941], ["In", 0.2827, 0.4721, 0.9975], ["Ga", 0.5005, 0.2546, 0.0082], ["In", 0.7742, 0.9775, 0.0136], ["Ga", 0.5177, 0.7528, 0.0023], ["In", 0.7459, 0.5232, 0.9942], ["O", 0.3439, 0.2421, 0.5092], ["Al", 0.349, 0.1361, 0.546], ["O", 0.5518, 0.0577, 0.7976], ["O", 0.5019, 0.4698, 0.7278], ["Al", 0.5134, 0.1595, 0.8393], ["O", 0.0043, 0.2927, 0.8951], ["Al", 0.0418, 0.2767, 0.5921], ["O", 0.105, 0.2483, 0.9682], ["O", 0.4856, 0.9101, 0.5619], ["O", 0.4643, 0.7016, 0.5537], ["O", 0.4338, 0.3685, 0.5673], ["O", 0.5142, 0.2772, 0.6314], ["Hf", 0.8401, 0.3867, 0.9075], ["Hf", 0.932, 0.5448, 0.5554], ["O", 0.6129, 0.6318, 0.8749], ["O", 0.2091, 0.0801, 0.757], ["O", 0.4905, 0.3097, 0.8502], ["O", 0.0034, 0.4202, 0.5908], ["Al", 0.6574, 0.7104, 0.9181], ["Hf", 0.2582, 0.9927, 0.6175], ["O", 0.5095, 0.4447, 0.9154], ["Hf", 0.6163, 0.0067, 0.557], ["Al", 0.7867, 0.5235, 0.6861], ["Al", 0.0936, 0.7703, 0.673], ["Al", 0.9418, 0.1615, 0.5208], ["Al", 0.6872, 0.9876, 0.6696], ["Hf", 0.1564, 0.3261, 0.9198], ["Al", 0.5984, 0.1273, 0.7466], ["O", 0.6542, 0.9972, 0.6169], ["O", 0.7544, 0.4872, 0.5499], ["O", 0.2451, 0.9549, 0.8191], ["Hf", 0.6644, 0.1057, 0.9155], ["Hf", 0.2884, 0.0643, 0.8849], ["Hf", 0.8914, 0.1314, 0.7209], ["O", 0.9578, 0.9993, 0.6772], ["O", 0.9426, 0.5124, 0.8807], ["Hf", 0.3231, 0.3433, 0.8331], ["Hf", 0.9325, 0.0414, 0.614], ["O", 0.2217, 0.7045, 0.8502], ["O", 0.1433, 0.6418, 0.6515], ["Al", 0.3012, 0.8251, 0.8409], ["O", 0.0993, 0.6347, 0.563], ["O", 0.0547, 0.8357, 0.7212], ["O", 0.3716, 0.9255, 0.731], ["O", 0.7668, 0.8778, 0.6997], ["O", 0.0981, 0.3889, 0.6957], ["O", 0.9905, 0.0277, 0.7556], ["O", 0.4079, 0.8833, 0.4816], ["Hf", 0.4893, 0.791, 0.6124], ["O", 0.8222, 0.2513, 0.51], ["Al", 0.5564, 0.4902, 0.8645], ["O", 0.0065, 0.6749, 0.9476], ["Al", 0.4488, 0.3704, 0.5123], ["O", 0.9468, 0.7663, 0.6609], ["Al", 0.3788, 0.828, 0.5345], ["O", 0.3116, 0.3107, 0.681], ["O", 0.8652, 0.8533, 0.9818], ["O", 0.7423, 0.4041, 0.6588], ["O", 0.775, 0.1146, 0.6708], ["O", 0.2594, 0.4821, 0.6078], ["O", 0.5782, 0.2135, 0.9579], ["O", 0.695, 0.2623, 0.5858], ["O", 0.5766, 0.5546, 0.8092], ["O", 0.3731, 0.6776, 0.917], ["O", 0.7383, 0.6602, 0.6747], ["O", 0.7835, 0.5433, 0.9327], ["Hf", 0.4194, 0.3284, 0.7284], ["O", 0.6053, 0.0654, 0.4875], ["O", 0.6273, 0.2554, 0.712], ["Hf", 0.7445, 0.0137, 0.8196], ["Al", 0.7168, 0.3032, 0.8343], ["O", 0.4097, 0.9457, 0.6413], ["Al", 0.4648, 0.9334, 0.6909], ["O", 0.7126, 0.9864, 0.9539], ["O", 0.9065, 0.5796, 0.6204], ["O", 0.6247, 0.6762, 0.9709], ["O", 0.5683, 0.8252, 0.9026], ["O", 0.752, 0.0937, 0.7599], ["Al", 0.9175, 0.8656, 0.6992], ["O", 0.2981, 0.2573, 0.895], ["O", 0.9342, 0.5118, 0.6939], ["O", 0.5956, 0.3078, 0.5187], ["O", 0.9332, 0.2053, 0.6182], ["O", 0.0576, 0.2216, 0.5442], ["Al", 0.1142, 0.9985, 0.5364], ["O", 0.8047, 0.7572, 0.9091], ["O", 0.8618, 0.7055, 0.5552], ["Hf", 0.0509, 0.4908, 0.646], ["Hf", 0.6163, 0.6222, 0.5393], ["O", 0.4456, 0.1661, 0.7459], ["Al", 0.5962, 0.5502, 0.7564], ["O", 0.7272, 0.4923, 0.7357], ["O", 0.879, 0.3739, 0.9702], ["O", 0.3957, 0.6707, 0.6355], ["O", 0.1208, 0.0888, 0.8709], ["O", 0.6494, 0.7125, 0.5977], ["O", 0.3876, 0.4973, 0.8518], ["O", 0.708, 0.89, 0.5308], ["Hf", 0.3311, 0.3288, 0.6182], ["O", 0.9594, 0.4925, 0.5002], ["O", 0.4963, 0.1339, 0.5587], ["O", 0.0525, 0.1786, 0.7058], ["O", 0.5626, 0.8242, 0.6738], ["O", 0.2636, 0.0127, 0.5416], ["O", 0.2156, 0.4792, 0.9372], ["O", 0.3381, 0.8983, 0.8878], ["O", 0.0876, 0.0146, 0.5916], ["O", 0.265, 0.7489, 0.5133], ["Hf", 0.364, 0.0307, 0.7774], ["Hf", 0.0909, 0.0802, 0.8068], ["Hf", 0.0156, 0.3888, 0.8327], ["O", 0.6704, 0.1625, 0.8489], ["O", 0.3836, 0.3284, 0.9771], ["Hf", 0.2578, 0.6493, 0.6031], ["O", 0.6899, 0.4033, 0.8726], ["O", 0.3189, 0.358, 0.774], ["O", 0.3857, 0.4031, 0.4632], ["O", 0.8633, 0.3136, 0.8395], ["Al", 0.7332, 0.3414, 0.5405], ["O", 0.5785, 0.0266, 0.7042], ["O", 0.9214, 0.0593, 0.8295], ["Hf", 0.1256, 0.0087, 0.7087], ["O", 0.2983, 0.8231, 0.5873], ["O", 0.1773, 0.4216, 0.8584], ["Hf", 0.2744, 0.5827, 0.8856], ["O", 0.0899, 0.2437, 0.8095], ["O", 0.8816, 0.0492, 0.5517], ["O", 0.7, 0.8561, 0.8132], ["O", 0.3569, 0.1501, 0.8282], ["O", 0.953, 0.9884, 0.924], ["Al", 0.5445, 0.2664, 0.5757], ["O", 0.1747, 0.8888, 0.6593], ["O", 0.0041, 0.4569, 0.7792], ["O", 0.5223, 0.5118, 0.5047], ["O", 0.2147, 0.1, 0.6667], ["O", 0.4935, 0.1154, 0.8923], ["O", 0.6152, 0.7013, 0.7517], ["Hf", 0.8699, 0.8728, 0.5365], ["O", 0.8676, 0.3024, 0.7314], ["Al", 0.1204, 0.7239, 0.5204], ["O", 0.8789, 0.8816, 0.4728], ["Al", 0.1632, 0.2517, 0.6797], ["Al", 0.4288, 0.8155, 0.9199], ["O", 0.4347, 0.7997, 0.818], ["O", 0.6766, 0.6846, 0.4915], ["O", 0.3036, 0.1682, 0.5965], ["Al", 0.9834, 0.4091, 0.7305], ["O", 0.6566, 0.309, 0.7865], ["O", 0.1044, 0.6651, 0.4707], ["Hf", 0.5844, 0.7329, 0.8233], ["Hf", 0.817, 0.7224, 0.6188], ["Al", 0.6644, 0.7583, 0.7057], ["O", 0.0364, 0.063, 0.4929], ["O", 0.8576, 0.885, 0.6023], ["Hf", 0.4594, 0.2942, 0.9213], ["Al", 0.7222, 0.3438, 0.7415], ["O", 0.8032, 0.2062, 0.9147], ["O", 0.4188, 0.8513, 0.9732], ["O", 0.7701, 0.9937, 0.8816], ["Hf", 0.9409, 0.1148, 0.8885], ["O", 0.1502, 0.3024, 0.628], ["Hf", 0.6789, 0.2591, 0.65], ["Al", 0.8988, 0.6319, 0.9149], ["O", 0.2788, 0.0655, 0.9431], ["O", 0.0565, 0.8591, 0.5295], ["Al", 0.8301, 0.9016, 0.9287]]}, "structure_after_r2scan_melt": {"lattice_angstrom": [[11.782, 0.0, 0.0], [0.0, 11.782, 0.0], [0.0, 0.0, 32.571]], "sites_fractional": [["Ga", 0.9755, 0.9773, 0.4524], ["In", 0.3075, 0.2892, 0.4574], ["Ga", 0.0764, 0.5487, 0.4606], ["In", 0.2889, 0.769, 0.4503], ["Ga", 0.517, 0.9881, 0.4537], ["In", 0.7186, 0.2152, 0.4609], ["Ga", 0.5284, 0.5192, 0.4564], ["In", 0.7875, 0.7099, 0.4595], ["As", 0.1345, 0.3834, 0.4176], ["As", 0.4058, 0.1307, 0.4122], ["As", 0.1248, 0.8816, 0.4107], ["As", 0.41, 0.6295, 0.4078], ["As", 0.6276, 0.3769, 0.413], ["As", 0.8827, 0.129, 0.4128], ["As", 0.637, 0.859, 0.4133], ["As", 0.9141, 0.6152, 0.4044], ["Ga", 0.997, 0.2506, 0.3639], ["In", 0.258, 0.0162, 0.3654], ["Ga", 0.0043, 0.7574, 0.361], ["In", 0.2533, 0.5038, 0.3644], ["Ga", 0.5068, 0.2556, 0.3624], ["In", 0.7498, 0.9996, 0.3653], ["Ga", 0.5121, 0.7629, 0.363], ["In", 0.7565, 0.5035, 0.3635], ["As", 0.1151, 0.125, 0.3165], ["As", 0.385, 0.375, 0.3165], ["As", 0.1151, 0.625, 0.3165], ["As", 0.385, 0.875, 0.3165], ["As", 0.6151, 0.125, 0.3165], ["As", 0.885, 0.375, 0.3165], ["As", 0.6151, 0.625, 0.3165], ["As", 0.885, 0.875, 0.3165], ["Ga", 0.0, 0.0, 0.2713], ["In", 0.25, 0.25, 0.2713], ["Ga", 0.0, 0.5, 0.2713], ["In", 0.25, 0.75, 0.2713], ["Ga", 0.5, 0.0, 0.2713], ["In", 0.75, 0.25, 0.2713], ["Ga", 0.5, 0.5, 0.2713], ["In", 0.75, 0.75, 0.2713], ["As", 0.1151, 0.375, 0.2261], ["As", 0.385, 0.125, 0.2261], ["As", 0.1151, 0.875, 0.2261], ["As", 0.385, 0.625, 0.2261], ["As", 0.6151, 0.375, 0.2261], ["As", 0.885, 0.125, 0.2261], ["As", 0.6151, 0.875, 0.2261], ["As", 0.885, 0.625, 0.2261], ["Ga", 0.0, 0.25, 0.1809], ["In", 0.25, 0.0, 0.1809], ["Ga", 0.0, 0.75, 0.1809], ["In", 0.25, 0.5, 0.1809], ["Ga", 0.5, 0.25, 0.1809], ["In", 0.75, 0.0, 0.1809], ["Ga", 0.5, 0.75, 0.1809], ["In", 0.75, 0.5, 0.1809], ["As", 0.1151, 0.125, 0.1356], ["As", 0.385, 0.375, 0.1356], ["As", 0.1151, 0.625, 0.1356], ["As", 0.385, 0.875, 0.1356], ["As", 0.6151, 0.125, 0.1356], ["As", 0.885, 0.375, 0.1356], ["As", 0.6151, 0.625, 0.1356], ["As", 0.885, 0.875, 0.1356], ["Ga", 0.0015, 0.0007, 0.0875], ["In", 0.2557, 0.2401, 0.0877], ["Ga", 0.9979, 0.5001, 0.089], ["In", 0.2451, 0.7481, 0.0874], ["Ga", 0.5029, 0.0031, 0.0908], ["In", 0.7431, 0.2523, 0.0863], ["Ga", 0.4973, 0.5017, 0.0891], ["In", 0.748, 0.7543, 0.088], ["As", 0.1103, 0.3655, 0.0443], ["As", 0.4002, 0.1224, 0.0448], ["As", 0.1178, 0.8831, 0.0379], ["As", 0.3764, 0.6134, 0.0398], ["As", 0.6173, 0.3869, 0.04], ["As", 0.8676, 0.1132, 0.0389], ["As", 0.6168, 0.888, 0.0452], ["As", 0.8828, 0.6228, 0.0452], ["Ga", 0.9663, 0.2591, 0.0017], ["In", 0.3007, 0.9725, 0.9983], ["Ga", 0.9763, 0.7602, 0.9987], ["In", 0.2524, 0.4628, 0.9934], ["Ga", 0.5102, 0.2675, 0.989], ["In", 0.722, 0.0093, 0.9824], ["Ga", 0.508, 0.7504, 0.0049], ["In", 0.7561, 0.5039, 0.9916], ["O", 0.6402, 0.5332, 0.5782], ["Al", 0.6545, 0.0904, 0.5401], ["O", 0.1894, 0.7942, 0.8091], ["O", 0.7072, 0.3336, 0.7846], ["Al", 0.3551, 0.354, 0.7727], ["O", 0.1565, 0.2615, 0.8871], ["Al", 0.1862, 0.2381, 0.5497], ["O", 0.411, 0.8414, 0.9708], ["O", 0.5222, 0.0142, 0.5607], ["O", 0.0142, 0.7811, 0.6489], ["O", 0.2403, 0.4575, 0.7713], ["O", 0.013, 0.7773, 0.5627], ["Hf", 0.0115, 0.3728, 0.9223], ["Hf", 0.9574, 0.6, 0.5537], ["O", 0.9236, 0.2739, 0.8786], ["O", 0.0486, 0.5324, 0.7149], ["O", 0.5717, 0.3246, 0.9379], ["O", 0.909, 0.1907, 0.5801], ["Al", 0.729, 0.768, 0.9555], ["Hf", 0.409, 0.8929, 0.5441], ["O", 0.4147, 0.1747, 0.8972], ["Hf", 0.6394, 0.9211, 0.6015], ["Al", 0.1484, 0.1843, 0.6289], ["Al", 0.7708, 0.4896, 0.6068], ["Al", 0.0169, 0.1104, 0.549], ["Al", 0.8119, 0.2979, 0.5635], ["Hf", 0.4153, 0.1179, 0.7529], ["Al", 0.6586, 0.2151, 0.6338], ["O", 0.5342, 0.4927, 0.8679], ["O", 0.6837, 0.7783, 0.6922], ["O", 0.1658, 0.951, 0.6612], ["Hf", 0.614, 0.1679, 0.9091], ["Hf", 0.3931, 0.049, 0.8547], ["Hf", 0.8122, 0.3201, 0.8328], ["O", 0.0308, 0.0028, 0.7476], ["O", 0.0958, 0.8015, 0.8914], ["Hf", 0.6383, 0.0293, 0.8014], ["Hf", 0.8916, 0.8833, 0.5365], ["O", 0.048, 0.6672, 0.9621], ["O", 0.9253, 0.4336, 0.8038], ["Al", 0.9103, 0.7482, 0.8055], ["O", 0.2042, 0.6296, 0.4847], ["O", 0.2344, 0.0914, 0.7312], ["O", 0.6039, 0.9749, 0.6577], ["O", 0.6035, 0.8706, 0.7566], ["O", 0.7655, 0.1765, 0.6701], ["O", 0.7861, 0.9832, 0.7674], ["O", 0.4012, 0.9029, 0.483], ["Hf", 0.126, 0.6465, 0.67], ["O", 0.8122, 0.7174, 0.528], ["Al", 0.6312, 0.4212, 0.9006], ["O", 0.9476, 0.507, 0.8907], ["Al", 0.2449, 0.6052, 0.5376], ["O", 0.7051, 0.5521, 0.7561], ["Al", 0.2386, 0.4393, 0.6088], ["O", 0.5967, 0.1359, 0.7547], ["O", 0.9118, 0.3899, 0.9726], ["O", 0.7846, 0.7585, 0.7768], ["O", 0.4999, 0.3547, 0.5728], ["O", 0.1211, 0.5781, 0.8497], ["O", 0.5826, 0.1264, 0.9698], ["O", 0.1153, 0.5738, 0.5603], ["O", 0.1587, 0.4628, 0.9368], ["O", 0.0001, 0.0683, 0.867], ["O", 0.8671, 0.6134, 0.6102], ["O", 0.5752, 0.6559, 0.8146], ["Hf", 0.6167, 0.4827, 0.8044], ["O", 0.6088, 0.0832, 0.4859], ["O", 0.3063, 0.4791, 0.5596], ["Hf", 0.5162, 0.8639, 0.688], ["Al", 0.7564, 0.8592, 0.7356], ["O", 0.4026, 0.9853, 0.7036], ["Al", 0.6368, 0.8182, 0.888], ["O", 0.6814, 0.294, 0.8742], ["O", 0.9818, 0.9861, 0.5851], ["O", 0.6351, 0.6778, 0.9823], ["O", 0.6562, 0.8699, 0.838], ["O", 0.4855, 0.6924, 0.7032], ["Al", 0.9163, 0.1439, 0.9068], ["O", 0.7333, 0.5017, 0.9287], ["O", 0.8807, 0.859, 0.7041], ["O", 0.1425, 0.3142, 0.712], ["O", 0.7448, 0.9626, 0.5479], ["O", 0.9845, 0.0103, 0.5092], ["Al", 0.1746, 0.4554, 0.7215], ["O", 0.8452, 0.8305, 0.9794], ["O", 0.7037, 0.7591, 0.6042], ["Hf", 0.0841, 0.1751, 0.7366], ["Hf", 0.6546, 0.6734, 0.548], ["O", 0.2904, 0.6848, 0.9216], ["Al", 0.4051, 0.5753, 0.6845], ["O", 0.9669, 0.8852, 0.8163], ["O", 0.3622, 0.9166, 0.8864], ["O", 0.2656, 0.5673, 0.7009], ["O", 0.0659, 0.1794, 0.7995], ["O", 0.0687, 0.2264, 0.5195], ["O", 0.6525, 0.8904, 0.936], ["O", 0.5488, 0.7997, 0.5513], ["Hf", 0.1193, 0.8711, 0.6017], ["O", 0.4263, 0.5957, 0.6287], ["O", 0.7244, 0.3327, 0.6078], ["O", 0.6845, 0.5134, 0.6509], ["O", 0.4755, 0.4316, 0.7845], ["O", 0.3124, 0.2641, 0.5219], ["O", 0.5051, 0.7397, 0.8922], ["O", 0.9043, 0.1812, 0.7475], ["O", 0.1747, 0.3093, 0.5979], ["O", 0.1323, 0.7545, 0.7212], ["Hf", 0.2114, 0.6301, 0.8017], ["Hf", 0.0482, 0.8846, 0.7044], ["Hf", 0.1342, 0.6419, 0.912], ["O", 0.5302, 0.2674, 0.6512], ["O", 0.3546, 0.2156, 0.7983], ["Hf", 0.8935, 0.5253, 0.7406], ["O", 0.0258, 0.1409, 0.659], ["O", 0.5762, 0.0745, 0.8588], ["O", 0.4267, 0.4226, 0.4851], ["O", 0.3888, 0.2771, 0.7236], ["Al", 0.4023, 0.3812, 0.5363], ["O", 0.6926, 0.1092, 0.5974], ["O", 0.7445, 0.4813, 0.8507], ["Hf", 0.8764, 0.0868, 0.6292], ["O", 0.5137, 0.48, 0.6917], ["O", 0.3528, 0.3163, 0.9736], ["Hf", 0.1201, 0.8988, 0.8475], ["O", 0.3487, 0.6266, 0.8314], ["O", 0.7307, 0.2237, 0.5255], ["O", 0.3529, 0.3948, 0.6412], ["O", 0.4549, 0.006, 0.7983], ["O", 0.9956, 0.637, 0.7851], ["Al", 0.3873, 0.2729, 0.6689], ["O", 0.1526, 0.1115, 0.5801], ["O", 0.2277, 0.7373, 0.6289], ["O", 0.6264, 0.615, 0.4887], ["O", 0.4567, 0.8309, 0.6278], ["O", 0.2438, 0.0778, 0.9519], ["O", 0.7794, 0.1065, 0.9228], ["Hf", 0.8317, 0.7544, 0.6497], ["O", 0.2854, 0.1629, 0.6543], ["Al", 0.3661, 0.7201, 0.6094], ["O", 0.8823, 0.8606, 0.4734], ["Al", 0.2742, 0.0333, 0.6828], ["Al", 0.3862, 0.7991, 0.9192], ["O", 0.7419, 0.7172, 0.9049], ["O", 0.3454, 0.711, 0.5541], ["O", 0.1432, 0.5094, 0.6383], ["Al", 0.4771, 0.6271, 0.857], ["O", 0.0027, 0.2023, 0.9479], ["O", 0.9593, 0.571, 0.4938], ["Hf", 0.7599, 0.2438, 0.7318], ["Hf", 0.6464, 0.598, 0.7012], ["Al", 0.6433, 0.7742, 0.796], ["O", 0.8615, 0.4413, 0.5634], ["O", 0.8306, 0.3841, 0.7157], ["Hf", 0.2804, 0.2206, 0.9291], ["Al", 0.9751, 0.5512, 0.8343], ["O", 0.7912, 0.1404, 0.8214], ["O", 0.8812, 0.6659, 0.8484], ["O", 0.811, 0.9295, 0.6306], ["Hf", 0.9216, 0.0515, 0.7966], ["O", 0.8337, 0.6253, 0.6957], ["Hf", 0.5293, 0.4427, 0.6233], ["Al", 0.806, 0.5844, 0.8885], ["O", 0.2175, 0.0512, 0.8479], ["O", 0.2538, 0.9079, 0.5695], ["Al", 0.1146, 0.1635, 0.8501]]}, "structure_after_r2scan": {"lattice_angstrom": [[11.782, 0.0, 0.0], [0.0, 11.782, 0.0], [0.0, 0.0, 32.571]], "sites_fractional": [["Ga", 0.9664, 0.9772, 0.4542], ["In", 0.3031, 0.2937, 0.4571], ["Ga", 0.0632, 0.5482, 0.4587], ["In", 0.2748, 0.7662, 0.4511], ["Ga", 0.5038, 0.9887, 0.4531], ["In", 0.7095, 0.2125, 0.461], ["Ga", 0.525, 0.5194, 0.4566], ["In", 0.7681, 0.7188, 0.4582], ["As", 0.1317, 0.3839, 0.4166], ["As", 0.3936, 0.1307, 0.4113], ["As", 0.1161, 0.8796, 0.4115], ["As", 0.4018, 0.6315, 0.408], ["As", 0.6231, 0.374, 0.4125], ["As", 0.877, 0.129, 0.4135], ["As", 0.6255, 0.8599, 0.4121], ["As", 0.9082, 0.6222, 0.4071], ["Ga", 0.0006, 0.2524, 0.3654], ["In", 0.2522, 0.0062, 0.3643], ["Ga", 0.0026, 0.7549, 0.3616], ["In", 0.2549, 0.5043, 0.364], ["Ga", 0.5047, 0.2538, 0.3629], ["In", 0.749, 0.9981, 0.3645], ["Ga", 0.5082, 0.756, 0.3616], ["In", 0.758, 0.5015, 0.3641], ["As", 0.1151, 0.125, 0.3165], ["As", 0.385, 0.375, 0.3165], ["As", 0.1151, 0.625, 0.3165], ["As", 0.385, 0.875, 0.3165], ["As", 0.6151, 0.125, 0.3165], ["As", 0.885, 0.375, 0.3165], ["As", 0.6151, 0.625, 0.3165], ["As", 0.885, 0.875, 0.3165], ["Ga", 0.0, 0.0, 0.2713], ["In", 0.25, 0.25, 0.2713], ["Ga", 0.0, 0.5, 0.2713], ["In", 0.25, 0.75, 0.2713], ["Ga", 0.5, 0.0, 0.2713], ["In", 0.75, 0.25, 0.2713], ["Ga", 0.5, 0.5, 0.2713], ["In", 0.75, 0.75, 0.2713], ["As", 0.1151, 0.375, 0.2261], ["As", 0.385, 0.125, 0.2261], ["As", 0.1151, 0.875, 0.2261], ["As", 0.385, 0.625, 0.2261], ["As", 0.6151, 0.375, 0.2261], ["As", 0.885, 0.125, 0.2261], ["As", 0.6151, 0.875, 0.2261], ["As", 0.885, 0.625, 0.2261], ["Ga", 0.0, 0.25, 0.1809], ["In", 0.25, 0.0, 0.1809], ["Ga", 0.0, 0.75, 0.1809], ["In", 0.25, 0.5, 0.1809], ["Ga", 0.5, 0.25, 0.1809], ["In", 0.75, 0.0, 0.1809], ["Ga", 0.5, 0.75, 0.1809], ["In", 0.75, 0.5, 0.1809], ["As", 0.1151, 0.125, 0.1356], ["As", 0.385, 0.375, 0.1356], ["As", 0.1151, 0.625, 0.1356], ["As", 0.385, 0.875, 0.1356], ["As", 0.6151, 0.125, 0.1356], ["As", 0.885, 0.375, 0.1356], ["As", 0.6151, 0.625, 0.1356], ["As", 0.885, 0.875, 0.1356], ["Ga", 0.9995, 0.9983, 0.0854], ["In", 0.2519, 0.2427, 0.0885], ["Ga", 0.9986, 0.4971, 0.0896], ["In", 0.2439, 0.7524, 0.086], ["Ga", 0.497, 0.0048, 0.0904], ["In", 0.7452, 0.2507, 0.0871], ["Ga", 0.4968, 0.5024, 0.0874], ["In", 0.7476, 0.7531, 0.0872], ["As", 0.1014, 0.3597, 0.0452], ["As", 0.3962, 0.1291, 0.044], ["As", 0.1135, 0.8768, 0.0357], ["As", 0.3743, 0.6171, 0.039], ["As", 0.615, 0.3835, 0.0396], ["As", 0.8567, 0.11, 0.0373], ["As", 0.6129, 0.8901, 0.0439], ["As", 0.8799, 0.6155, 0.0447], ["Ga", 0.9557, 0.2562, 0.9993], ["In", 0.2871, 0.9873, 0.9956], ["Ga", 0.9823, 0.7387, 0.9965], ["In", 0.2425, 0.466, 0.997], ["Ga", 0.4995, 0.2786, 0.9885], ["In", 0.6944, 0.024, 0.98], ["Ga", 0.5001, 0.7567, 0.0024], ["In", 0.7538, 0.5007, 0.9903], ["O", 0.6284, 0.5333, 0.5778], ["Al", 0.646, 0.0839, 0.5399], ["O", 0.1648, 0.8118, 0.8119], ["O", 0.6898, 0.3402, 0.7828], ["Al", 0.3415, 0.3518, 0.7742], ["O", 0.1331, 0.2695, 0.8834], ["Al", 0.1731, 0.2412, 0.5497], ["O", 0.3969, 0.8459, 0.9686], ["O", 0.513, 0.0129, 0.5603], ["O", 0.0073, 0.7729, 0.6521], ["O", 0.223, 0.4463, 0.7718], ["O", 0.0014, 0.7762, 0.5646], ["Hf", 0.0029, 0.3715, 0.92], ["Hf", 0.9481, 0.5969, 0.5547], ["O", 0.9016, 0.28, 0.8773], ["O", 0.0387, 0.5287, 0.7157], ["O", 0.5589, 0.3415, 0.9372], ["O", 0.8982, 0.186, 0.5809], ["Al", 0.7247, 0.7673, 0.9526], ["Hf", 0.3978, 0.8914, 0.5449], ["O", 0.3948, 0.1976, 0.8955], ["Hf", 0.6258, 0.9197, 0.6028], ["Al", 0.138, 0.1885, 0.6289], ["Al", 0.7602, 0.4889, 0.6058], ["Al", 0.0086, 0.1089, 0.5507], ["Al", 0.8039, 0.2952, 0.5637], ["Hf", 0.3973, 0.1187, 0.7526], ["Al", 0.6487, 0.2137, 0.633], ["O", 0.5157, 0.5127, 0.8675], ["O", 0.6751, 0.7774, 0.6904], ["O", 0.1512, 0.9481, 0.6632], ["Hf", 0.5917, 0.1864, 0.9067], ["Hf", 0.3724, 0.0713, 0.8528], ["Hf", 0.7937, 0.3286, 0.832], ["O", 0.0133, 0.0037, 0.7457], ["O", 0.076, 0.8188, 0.8961], ["Hf", 0.6208, 0.0392, 0.8007], ["Hf", 0.8835, 0.8815, 0.5373], ["O", 0.0704, 0.6496, 0.9621], ["O", 0.91, 0.4402, 0.8022], ["Al", 0.8906, 0.7543, 0.8052], ["O", 0.1955, 0.6279, 0.4849], ["O", 0.2181, 0.0934, 0.7314], ["O", 0.5952, 0.9742, 0.6592], ["O", 0.5881, 0.8759, 0.7526], ["O", 0.7525, 0.1752, 0.6706], ["O", 0.7659, 0.9886, 0.7649], ["O", 0.3875, 0.9014, 0.4835], ["Hf", 0.1202, 0.6422, 0.672], ["O", 0.806, 0.7147, 0.5283], ["Al", 0.6134, 0.4374, 0.8994], ["O", 0.9456, 0.512, 0.8894], ["Al", 0.2333, 0.607, 0.5382], ["O", 0.6907, 0.553, 0.7549], ["Al", 0.2296, 0.4416, 0.6087], ["O", 0.5758, 0.1426, 0.7526], ["O", 0.9052, 0.3898, 0.9717], ["O", 0.7655, 0.7641, 0.7763], ["O", 0.4885, 0.3544, 0.5732], ["O", 0.1124, 0.5904, 0.8446], ["O", 0.5592, 0.138, 0.9663], ["O", 0.1076, 0.5783, 0.5633], ["O", 0.1605, 0.4112, 0.9412], ["O", 0.9772, 0.0729, 0.8638], ["O", 0.8566, 0.6106, 0.6108], ["O", 0.5575, 0.6628, 0.8111], ["Hf", 0.5999, 0.4892, 0.8033], ["O", 0.6001, 0.0799, 0.4851], ["O", 0.2964, 0.4808, 0.5596], ["Hf", 0.5067, 0.8646, 0.6893], ["Al", 0.7448, 0.8619, 0.7337], ["O", 0.3897, 0.9873, 0.704], ["Al", 0.6248, 0.8254, 0.8861], ["O", 0.6561, 0.3104, 0.8707], ["O", 0.9734, 0.9839, 0.5876], ["O", 0.6279, 0.6847, 0.9808], ["O", 0.6401, 0.8807, 0.8356], ["O", 0.4745, 0.6947, 0.7025], ["Al", 0.8946, 0.1474, 0.9044], ["O", 0.7267, 0.5072, 0.9266], ["O", 0.8745, 0.8518, 0.7064], ["O", 0.1294, 0.311, 0.7085], ["O", 0.7335, 0.9562, 0.5473], ["O", 0.9821, 0.0071, 0.5107], ["Al", 0.164, 0.4478, 0.7225], ["O", 0.8576, 0.7976, 0.9711], ["O", 0.6948, 0.7597, 0.6046], ["Hf", 0.0628, 0.175, 0.7319], ["Hf", 0.6485, 0.6754, 0.5488], ["O", 0.2821, 0.6972, 0.9109], ["Al", 0.395, 0.576, 0.6849], ["O", 0.943, 0.8928, 0.816], ["O", 0.3528, 0.9392, 0.8875], ["O", 0.2575, 0.5632, 0.7036], ["O", 0.0431, 0.1827, 0.7959], ["O", 0.056, 0.2237, 0.5197], ["O", 0.6521, 0.8945, 0.9342], ["O", 0.5396, 0.7987, 0.5498], ["Hf", 0.1105, 0.8673, 0.6036], ["O", 0.4152, 0.5933, 0.6296], ["O", 0.7135, 0.3319, 0.6071], ["O", 0.6736, 0.511, 0.65], ["O", 0.459, 0.4301, 0.7861], ["O", 0.298, 0.2689, 0.522], ["O", 0.4904, 0.7551, 0.8866], ["O", 0.8841, 0.1801, 0.7449], ["O", 0.162, 0.3134, 0.598], ["O", 0.1314, 0.7495, 0.7274], ["Hf", 0.1885, 0.655, 0.7936], ["Hf", 0.0417, 0.877, 0.7076], ["Hf", 0.1241, 0.6631, 0.9057], ["O", 0.5222, 0.268, 0.6524], ["O", 0.3402, 0.2152, 0.7998], ["Hf", 0.8811, 0.524, 0.7405], ["O", 0.0169, 0.1424, 0.6604], ["O", 0.5551, 0.0899, 0.8568], ["O", 0.4233, 0.4235, 0.485], ["O", 0.3735, 0.2772, 0.7239], ["Al", 0.3915, 0.3825, 0.5364], ["O", 0.6812, 0.1052, 0.5976], ["O", 0.7315, 0.4921, 0.8483], ["Hf", 0.865, 0.084, 0.6302], ["O", 0.5053, 0.4813, 0.6923], ["O", 0.3505, 0.3275, 0.9753], ["Hf", 0.092, 0.9154, 0.8493], ["O", 0.3311, 0.6477, 0.8207], ["O", 0.7251, 0.2181, 0.5257], ["O", 0.3428, 0.3947, 0.6416], ["O", 0.439, 0.0109, 0.798], ["O", 0.9775, 0.6456, 0.7828], ["Al", 0.3768, 0.2734, 0.6695], ["O", 0.1408, 0.1158, 0.5809], ["O", 0.2208, 0.7382, 0.6319], ["O", 0.6212, 0.6158, 0.487], ["O", 0.4516, 0.8332, 0.6264], ["O", 0.2296, 0.1083, 0.954], ["O", 0.7545, 0.1187, 0.9207], ["Hf", 0.8234, 0.7525, 0.6503], ["O", 0.2746, 0.1615, 0.6539], ["Al", 0.3588, 0.7208, 0.6104], ["O", 0.8712, 0.8626, 0.4742], ["Al", 0.2595, 0.0348, 0.6838], ["Al", 0.3743, 0.8143, 0.9154], ["O", 0.7227, 0.7171, 0.9003], ["O", 0.3325, 0.7122, 0.5556], ["O", 0.1328, 0.51, 0.6392], ["Al", 0.4526, 0.6423, 0.8517], ["O", 0.9822, 0.1998, 0.9451], ["O", 0.9547, 0.5541, 0.4964], ["Hf", 0.7396, 0.2466, 0.7304], ["Hf", 0.6361, 0.5992, 0.7002], ["Al", 0.6244, 0.7834, 0.7946], ["O", 0.8531, 0.4384, 0.5639], ["O", 0.8174, 0.385, 0.7153], ["Hf", 0.261, 0.2497, 0.9291], ["Al", 0.9684, 0.5544, 0.8323], ["O", 0.7679, 0.1461, 0.819], ["O", 0.8765, 0.6699, 0.8486], ["O", 0.8038, 0.9266, 0.6324], ["Hf", 0.9009, 0.0579, 0.7941], ["O", 0.8232, 0.6246, 0.6954], ["Hf", 0.5206, 0.4424, 0.6235], ["Al", 0.7963, 0.5888, 0.8858], ["O", 0.1945, 0.0584, 0.8454], ["O", 0.2442, 0.9089, 0.5717], ["Al", 0.093, 0.1702, 0.8468]]}, "definitions": "The barrier for holes is the channel's valence edge less the insulator's, and that for electrons is the insulator's conduction edge less the channel's. By our own rule, the glass's valence edge passes over one filled level for every 20 anions, which in oxides usually puts it 0.2 to 0.7 eV under the highest, and with nitrogen can put it further. Its conduction edge passes over up to as many empty levels that are spread over fewer than ten atoms.", "run_times": ["r²SCAN and HSE06 on the channel's crystal in our DFT code (8 atoms): 279 s on 16 vCPUs (AMD EPYC).", "melt, quench and vibrations of the glass with PET-MAD, 6 runs (110 atoms): 1,183 to 3,055 s each on 4 vCPUs (AMD EPYC, Intel Xeon).", "r²SCAN relaxation of the glass in our DFT code, 6 runs (110 atoms): 103 to 421 s each on 16 vCPUs (AMD EPYC, Intel Xeon).", "levels of the glass in our DFT code, once with HSE06 and twice with dielectric-dependent PBE0, 6 runs (110 atoms): 289 to 497 s each on 16 vCPUs (AMD EPYC).", "melt and quench of the insulator on the channel with PET-MAD, 4 runs (254 atoms): 802 to 1,471 s each on 16 vCPUs (AMD EPYC, Intel Xeon).", "r²SCAN dynamics of the stack in our DFT code, 156 runs (254 atoms): 1,475 to 5,889 s each on 16 vCPUs (AMD EPYC, Intel Xeon).", "r²SCAN relaxation of the stack in our DFT code, 8 runs (254 atoms): 331 to 896 s each on 16 vCPUs (AMD EPYC)."]}